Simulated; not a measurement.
{"formula": "Tl3Cu2SnBr9", "space_group": "P-3m1", "property": "magnetic ground state among collinear orders", "method": {"name": "r²SCAN+rVV10", "program": "dft", "known_error": "On oxides and halides that come out as metals without a U in our tests, it told rightly whether a magnet has a net moment or is an antiferromagnet in 25 of 44, and gave moments to 32 of 38 that have no magnetic order. Its competing phases and elements may have used any of our builds. Put on one zero, their energies agreed within 0.13 meV per atom in nine of ten, but about one magnetic run in fifty ended in another state."}, "notes": ["The moments are spins alone, and a site's is that within a sphere whose radius is about 0.4 of its atom's shortest bond.", "The values with spin–orbit coupling rest on a further run, with no atom moved and the spins started along c. All the others leave it out.", "r²SCAN binds monovalent Cu in halides too weakly against divalent Cu and the metal, by 0.3 to 0.5 eV for each Cu atom in our tests against measurement. So it makes the real CuCl, CuBr and CuI unstable, and halides with less Cu too stable.", "Without a U, r²SCAN+rVV10 can turn an insulating oxide or halide with moments into a metal.", "r²SCAN+rVV10 can give a metal moments that are too large, or that the real one lacks, and can choose the wrong order."], "caution": "Some of these results are doubtful; see the notes after them.", "values": {"magnetic_order": "ferromagnetic", "kind_of_order_is_decided_in_this_method": false, "net_moment_μB_per_formula_unit": 0.37, "magnetisation_T": 0.01, "site_moments_μB": {"Cu": 0.13}, "spin_polarisation_at_fermi_level_percent": -60, "with_spin_orbit": {"net_spin_moment_μB_per_formula_unit": 0.0}, "without_it_on_the_same_k_points": {"net_spin_moment_μB_per_formula_unit": 0.3}, "list_of_orders": [{"order": "no moments", "energy_meV_per_magnetic_atom": -2.0}, {"order": "parallel spins", "energy_meV_per_magnetic_atom": 0}]}, "structure": {"cell": {"a": 7.36, "c": 9.086}, "sites": [["Tl", "1a", 0, 0, 0], ["Tl", "2d", "1/3", "2/3", 0.292], ["Cu", "2d", "1/3", "2/3", 0.848], ["Sn", "1b", 0, 0, 0.5], ["Br", "3e", 0.5, 0, 0], ["Br", "6i", 0.1714, 0.8286, 0.6736]], "relaxed_in": "r²SCAN+rVV10", "starting_structure": "a calculated one from the Alexandria database"}, "ground_state": {"method": "r²SCAN+rVV10", "program": "dft", "energy_above_hull_meV_per_atom": 43}, "notes_on_the_results": {"notes": ["By their coarse meshes of k-points, the list's energies can be several meV off.", "The polarisation is averaged over about 0.1 eV, and is negative since it favours the minority spin.", "The magnetic order is undecided, since the lowest states are too close to rank with confidence. One of them has no moments, and the values are for another. The pairs that Br bridges at over 140° are Cu–Br–Cu at 5.07 Å (180°).", "This is the lowest state found from seven collinear starts. The list's distances and energies, per Cu, are from rougher runs with fewer k-points, on the structure relaxed from parallel spins. With the two compared states relaxed and with the full k-points, the best other state lies 3.1 meV per Cu higher.", "The ground state's Fermi level lies about 1.3 eV below a gap of about 0.8 eV, with 2 holes between them for every 15 atoms.", "Spin–orbit coupling takes the ground state's density of states at the Fermi level from 0.22 to 0.28 per eV per atom.", "The moments vanish in a run with spin–orbit coupling, so the magnetic order that is given may exist only without it."]}}